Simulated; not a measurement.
{"formula": "HfV2O6", "space_group": "Cm", "property": "lattice thermal conductivity", "of": {"temperature_K": 300}, "method": {"name": "harmonic phonons by finite displacements in r²SCAN+U", "program": "Our DFT code for the forces and phonopy 4.13 for the interpolation, with our own scripts for the force constants and sums", "known_error": "In our tests of r²SCAN, 11 of 136 crystals with a measured structure had an imaginary mode, and in 7 crystals whose lowest mode was at 20i to 73i cm⁻¹, VASP's lay within 9 cm⁻¹ of it."}, "notes": ["Its magnetic state has less symmetry than its space group, as has any distortion that comes with it, which can split modes, and where it makes two kinds of one named point, the softer is listed.", "Wavevectors q are in the reciprocal axes of the conventional cell.", "The values leave out spin–orbit coupling.", "The remaining notes are on the crystal's structure and ground state.", "r²SCAN+U can choose the wrong magnetic order, or give one to a crystal that really has none.", "A U can give moments to a compound with one d electron that really has none, as it does the metal SrVO₃, and VO₂, whose ions really pair."], "values": {"conductivity_W_per_m_K": null}, "structure": {"cell": {"a": 9.669, "b": 3.629, "c": 6.523, "beta": 118.2}, "sites": [["Hf", "2a", 0, 0, 0], ["V", "2a", 0.163, 0, 0.608], ["V", "2a", 0.7994, 0, 0.3558], ["O", "2a", 0.0107, 0, 0.6846], ["O", "2a", 0.2335, 0, 0.3482], ["O", "2a", 0.3464, 0, 0.8814], ["O", "2a", 0.6282, 0, 0.0634], ["O", "2a", 0.7077, 0, 0.5732], ["O", "2a", 0.9496, 0, 0.2752]], "relaxed_in": "r²SCAN+U (U = 1 eV on V)", "starting_structure": "a calculated one from the Alexandria database"}, "ground_state": {"method": "r²SCAN+U", "program": "our DFT code", "energy_above_hull_meV_per_atom": 70, "magnetic_order": "antiferromagnetic"}, "notes_on_the_results": {"notes": ["No conductivity was calculated, since the Boltzmann equation needs every phonon to be real.", "There are imaginary modes at 4 of the 8 wavevectors that were calculated. The lowest calculated mode is 59i cm⁻¹ at q = (1/2, 1/2, 0). It has 54% of its kinetic energy on Hf and 41% on O. O moves furthest. So the crystal would distort at 0 K, unless zero-point motion prevents it. Heat can make such a structure stable, which harmonic phonons can't show.", "The remaining notes are on the crystal's structure and ground state.", "Another structure of this formula, one from Alexandria in space group C2/m, lies 13 meV per atom below the crystal."]}, "run_times": {"this_property": ["Our DFT code, r²SCAN+U single point, 244 runs (spin-polarised): from 23 s (18 atoms, 144 k-points) to 2.8 min (36 atoms, 72 k-points) on 16 vCPUs, summing to 4.9 h.", "Our DFT code, PBEsol+U single point, 4 runs (18 atoms, spin-polarised): from 13 s (36 k-points, light settings) to 32 s (48 k-points) on 4 vCPUs (AMD EPYC), summing to 84 s.", "Our DFT code, PBEsol+U single point (18 atoms, 200 k-points, spin-polarised): 35 s on 16 vCPUs (AMD EPYC).", "Our DFT code, PBEsol+U search for the lowest filling of the orbitals, 2 runs (18 atoms, 12 k-points, spin-polarised, light settings): 9 to 21 s each on 4 vCPUs (AMD EPYC).", "Our DFT code, PBEsol+U relaxation (18 atoms, 48 k-points, spin-polarised, 8 steps): 27 s on 16 vCPUs (AMD EPYC).", "Our DFT code, PBEsol+U single point with band energies, 3 runs (18 atoms, 200 k-points, spin-polarised): from 39 s (bands at 45 k-points) to 53 s (bands at 190 k-points) on 16 vCPUs (AMD EPYC), summing to 2.2 min.", "Our DFT code, PBEsol+U DFPT permittivity and Born charges with their ground state (18 atoms, 120 k-points, further k-points of its own for the field's response, spin-polarised): 1.9 min on 16 vCPUs (AMD EPYC).", "phonopy, phonon spectrum and thermal properties from given force constants (9 atoms): 8 s on 4 vCPUs (AMD EPYC).", "phonopy, phonon density of states from given force constants (9 atoms): 5 s on 4 vCPUs (AMD EPYC).", "Together these used 79 vCPU-hours."]}}